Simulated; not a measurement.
{"formula": "Pb3MgNb2O9", "space_group": "Cm", "property": "Bader charges", "method": {"name": "r²SCAN, with Bader's analysis of the density", "program": "our DFT code", "known_error": "In our tests on over 100 crystals, our DFT code's and VASP's mean charges of an element differed by 0.01 e in the median, and by about 0.3 e at most, in perchlorates, where our DFT code's match a calculation with all the electrons."}, "notes": ["Sites are numbered by element in the order of the structure's list, and are given only where an element's atoms differ by 0.05 e or more.", "A Bader charge is not an oxidation state: in a salt it's usually smaller, and in an alloy it also counts how the atoms share the space.", "Our own script averages the atoms' charges, and gives any maximum of the density on a bond between two like atoms of a non-metal or metalloid to those atoms.", "The values leave out spin–orbit coupling.", "The remaining notes are on the crystal's structure and ground state.", "The gap in r²SCAN is typically 20 to 30% too narrow, by our tests."], "values": {"mean_charges_e": {"Pb": 1.4, "Mg": 1.76, "Nb": 2.84, "O": -1.29}, "charges_of_unlike_sites_e": {"O1": -1.42, "O2": -1.22, "O3": -1.27, "O4": -1.31, "O5": -1.31}, "mean_basin_volumes_Å3": {"Pb": 20.4, "Mg": 4.7, "Nb": 9.1, "O": 13.2}}, "structure": {"cell": {"a": 5.682, "b": 17.074, "c": 4.186, "beta": 90.5}, "sites": [["Pb", "2a", 0, 0, 0], ["Pb", "4b", 0.0498, 0.3554, 0.9903], ["Mg", "2a", 0.5464, 0, 0.4427], ["Nb", "4b", 0.0597, 0.1691, 0.4614], ["O", "2a", 0.5858, 0, 0.9249], ["O", "4b", 0.0566, 0.1676, 0.9012], ["O", "4b", 0.2919, 0.2544, 0.3874], ["O", "4b", 0.311, 0.0929, 0.3991], ["O", "4b", 0.3245, 0.414, 0.3852]], "relaxed_in": "r²SCAN", "starting_structure": "a calculated one from the Materials Project"}, "ground_state": {"method": "r²SCAN", "program": "our DFT code", "energy_above_hull_meV_per_atom": 16, "magnetic_order": "none"}, "run_times": {"this_property": ["Our DFT code, r²SCAN single point with Bader charges (15 atoms, 216 k-points): 7 s on 16 vCPUs (AMD EPYC)."]}}